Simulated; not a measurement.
{"formula": "Ni4CBi2", "space_group": "I4/mmm", "property": "relaxed structure and formation energy", "method": {"name": "r²SCAN", "program": "dft", "known_error": "On compounds other than oxides and halides in our tests, it missed measured formation enthalpies by 0.06 eV per atom and volumes by 1.6% on average. Its competing phases and elements may have used any of our builds. Put on one zero, their energies agreed within 0.13 meV per atom in nine of ten, but about one magnetic run in fifty ended in another state."}, "notes": ["A learned potential took the relaxation's first steps, and DFT finished it. No distortion of lower symmetry was looked for, except any that an order of spins or orbitals brings, so the crystal may be unstable against one.", "The values with spin–orbit coupling rest on a further run, with no atom moved. All the others leave it out. In our tests on four compounds of Pb, formation energies lay 0.12 eV per atom below measured enthalpies on average without the coupling, and 0.03 below with it.", "The hull is built from a list of measured and predicted phases of these elements, in the same method. Most of those were relaxed by a learned potential and then loosely by DFT, which in a few left the potential's cell as it was.", "In our tests the cohesive energies of 22 transition metals missed by 0.4 eV per atom on average, and a compound carries its elements' errors in proportion.", "Without spin–orbit coupling, which lowers free atoms of Tl, Pb, Bi and Po, the cohesive energy is too high.", "The states at the Fermi level are averaged over about 0.1 eV.", "A label such as Ni1 counts that element's sites, in the structure's order.", "Our list of phases has no other structure of this formula, so none was compared."], "values": {"formation_energy_eV_per_atom": 0.135, "energy_above_hull_meV_per_atom": 135, "cohesive_energy_eV_per_atom": 4.26, "band_gap_eV": 0.0, "states_at_fermi_level_per_eV_per_atom": 0.47, "unenhanced_sommerfeld_coefficient_mJ_per_K2_per_mol_of_atoms": 1.1, "density_g_per_cm3": 10.57, "volume_Å3_per_atom": 14.91, "magnetic_order": "none", "formation_energy_with_spin_orbit_eV_per_atom": 0.176, "band_gap_with_spin_orbit_eV": 0.0, "states_at_fermi_level_with_spin_orbit_per_eV_per_atom": 0.54, "dimensions_of_bonding": 3, "is_polar": false, "nearest_neighbours_Å": {"Ni–C": 1.81, "Ni–Bi": 2.77}, "neighbours": {"Ni1": "2 C at 1.92 Å (180° apart), 8 Ni (4 at 2.64 and 4 at 2.72 Å) and 4 Bi at 3.03 Å", "Ni2": "1 C at 1.81 Å, 4 Ni at 2.64 Å and 5 Bi (4 at 2.77 and 1 at 2.92 Å)", "C": "6 Ni (2 at 1.81 and 4 at 1.92 Å) [CNi₆ octahedron]", "Bi": "9 Ni (4 at 2.77, 1 at 2.92 and 4 at 3.03 Å)"}, "shortest_distances_of_other_pairs_Å": {"Bi–Bi": 3.62}, "lowest_mixture_of_other_formulas": [{"formula": "Ni", "share_of_atoms": 0.571}, {"formula": "Bi", "share_of_atoms": 0.286}, {"formula": "C", "share_of_atoms": 0.143}], "energy_above_that_mixture_meV_per_atom": 135}, "structure": {"cell": {"a": 3.843, "c": 14.139}, "sites": [["Ni", "4c", 0, 0.5, 0], ["Ni", "4e", 0, 0, 0.1283], ["C", "2a", 0, 0, 0], ["Bi", "4e", 0, 0, 0.3345]], "relaxed_in": "r²SCAN", "before_relaxation": {"source": "a calculated one from the Alexandria database", "space_group": "I4/mmm", "cell": {"a": 3.842, "c": 14.494}, "sites": [["Ni", "4c", 0, 0.5, 0], ["Ni", "4e", 0, 0, 0.1271], ["C", "2a", 0, 0, 0], ["Bi", "4e", 0, 0, 0.3309]]}}, "notes_on_the_results": {"notes": ["The formation energy is relative to ferromagnetic fcc Ni, graphite and rhombohedral Bi.", "No lower state came from starting with parallel or opposed spins."]}, "run_times": {"relaxation_and_ground_state": ["The learned potential PET-OMat, first guess at the structure, which DFT may not use (7 atoms): 7 s on 4 vCPUs (AMD EPYC).", "r²SCAN single point, 11 runs: from 8 s (7 atoms, 400 k-points, light settings) to 30 s (14 atoms, 196 k-points, spin-polarised, light settings) on 4 vCPUs (Intel Xeon), summing to 3.0 min.", "r²SCAN single point, 2 runs (14 atoms, spin-polarised, light settings): 15 s (200 k-points) and 50 s (288 k-points) on 16 vCPUs (Intel Xeon).", "r²SCAN relaxation (7 atoms, 400 k-points, 6 steps): 20 s on 4 vCPUs (Intel Xeon).", "r²SCAN relaxation (7 atoms, 972 k-points, 5 steps): 10 s on 16 vCPUs (Intel Xeon).", "r²SCAN single point with band energies (7 atoms, 400 k-points, bands at 184 k-points): 22 s on 4 vCPUs (Intel Xeon).", "r²SCAN single point with density of states (7 atoms, 243 k-points, 1,944-point k-mesh for the density of states): 24 s on 4 vCPUs (Intel Xeon).", "r²SCAN+SOC single point with density of states (7 atoms, 243 k-points, 1,944-point k-mesh for the density of states): 31 s on 16 vCPUs (Intel Xeon).", "Together these used 45 vCPU-minutes."]}}